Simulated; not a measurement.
{"material": "amorphous SiO₂/largely crystalline HfO₂ with an oxide layer of 50% Mg and 50% Zr", "family": "dipole layers between amorphous silica and largely crystalline hafnia", "design": {"dopant": "Zr", "codopant": "Mg", "share": 50}, "added_cations_1e14_per_cm2": {"Mg": 3.63, "Zr": 3.63}, "method": "Learned potentials made this structure. NEP89 quenched the two films, and PET-MAD relaxed them, and then, with every mass set to 25 u, melted the middle of the stack at 5000 K, held it at 3200 K for 4.5 ps, cooled it to 1400 K in 9 ps and then to 100 K, and relaxed it. r²SCAN at 500 eV (PAW, Γ point, dipole correction) then relaxed it for up to 12 steps, towards 0.12 eV/Å. Atoms tagged 0 stayed where the potentials put them, and those tagged 2 moved as one body. The undoped stacks' and crystalline oxides' values were calculated beforehand in the DFT code, with the same PAW files. A threshold shift is the vacuum step of a blank, which is the same stack with a layer of HfO₂, less this stack's.", "check_against_measurements": "This method missed its check: for six elements, differences between mean shifts were 0.32 V off, where 0.25 was allowed and predicting no change gives 0.44. That supports a large change's direction, and not its size. The other quantities are unchecked. No measured shift was compared for Zr.", "limits": "There is no silicon channel, gate metal or fixed charge, and the layer was put at the interface by hand. The potentials have no explicit long-range electrostatics. PET-MAD's energies favour large dipoles more than r²SCAN's do, so it probably exaggerates differences between layers. The slab's free faces can set its gap. The melt's height is fixed by an assumed volume for each oxide, which the added thickness mostly repeats.", "note": "This is one small glass. Its step scatters from glass to glass by 0.6 to 1.2 V, depending on the layer, so only the mean of many is a prediction. A state's shares are as the DFT code divides it among the atoms, and another division would give other shares.", "zero_of_the_shifts": "The blank only adds HfO₂ to HfO₂, which should shift nothing, yet its vacuum step lies 0.26 ± 0.05 V from that of the stack with no layer, for an unknown cause. So the zero of these shifts is unsure by about that much, and those from the blank were mostly more negative than the measured ones. This layer's mean shift is negative from the blank and positive from the stack with no layer, so the calculation doesn't show which way it moves a threshold.", "threshold_shift_of_all_cells_V": {"mean": -0.186, "standard_error": 0.068, "cells": 127, "mean_from_the_stack_with_no_layer": 0.075}, "r2SCAN": {"vacuum_step_hafnia_less_silica_eV": -1.004, "slab_gap_eV": 4.497, "highest_filled_state_shares": {"Si": 0.02, "O": 0.94, "Hf": 0.01, "Mg": 0.02, "Zr": 0.01}, "lowest_empty_state_shares": {"Si": 0.0, "O": 0.4, "Hf": 0.56, "Mg": 0.0, "Zr": 0.04}, "threshold_shift_V": -0.971, "largest_force_left_eV_per_angstrom": 0.106, "dopants": {"Mg": {"effective_coordination_number": 3.97, "oxygen_bond_angstrom": 2.023, "share_of_its_oxygens_on_Si": 0.62, "share_of_its_oxygens_on_Hf": 0.46}, "Zr": {"effective_coordination_number": 5.15, "oxygen_bond_angstrom": 2.075, "share_of_its_oxygens_on_Si": 0.45, "share_of_its_oxygens_on_Hf": 0.6}}, "Si_O_Si_bridges": 41, "oxygens_on_one_Si": 14, "O_O_bonds": 0}, "structure_from_the_learned_potentials": {"cell_angstrom": [10.5, 10.5, 29.0], "elements": "Si Si O O O Si O Si Si O O Si O O Si O O O O O O Si O O Si Si Si Si O O O Si O O O O Si O Si O O O O O Si O O O Si O O Si O Si O O Si O O O Si O Si O O O O O Si O Si O O O O Hf O Hf O Hf O O Hf O Hf Hf O O Hf O O O Hf O Hf O Hf O O O Hf O Hf O Hf Hf O Hf O O O O O O O O O O O O Hf O O O O Hf Hf O O Hf O O O Hf Hf Hf O Hf O O Hf O O O Mg Zr O O Mg O Mg Zr O Zr Mg O Zr O O O O O O O", "tags": "01101100010001111011011010111101100111011111110010010011101000001100010021211111222212222112121221111122111221211121212122121212122221222111221111111111111111111111", "positions_angstrom": [[5.265, 9.789, 6.395], [7.493, 5.865, 9.471], [2.155, 3.866, 13.144], [4.364, 3.748, 6.8], [8.529, 5.253, 10.573], [1.44, 5.328, 12.706], [2.082, 4.79, 7.451], [4.171, 7.804, 8.409], [0.012, 1.104, 7.122], [9.054, 7.532, 15.118], [4.382, 6.175, 8.128], [0.307, 8.926, 6.131], [2.952, 1.602, 7.605], [1.89, 0.904, 12.37], [9.922, 9.222, 11.092], [3.928, 7.352, 17.676], [5.199, 7.78, 12.31], [5.263, 8.869, 7.773], [9.695, 2.939, 11.195], [9.483, 0.249, 10.753], [6.665, 4.502, 8.921], [3.557, 7.641, 12.748], [1.799, 2.928, 9.352], [0.81, 10.486, 6.234], [8.733, 1.644, 10.944], [8.231, 9.89, 6.368], [8.985, 8.815, 14.113], [5.683, 8.304, 10.805], [2.184, 4.421, 15.917], [1.008, 9.209, 10.874], [0.596, 0.721, 8.62], [6.129, 0.916, 11.762], [7.217, 4.347, 14.601], [3.448, 6.298, 5.76], [4.139, 8.991, 5.469], [6.16, 9.881, 10.932], [2.174, 10.191, 11.411], [7.874, 2.152, 9.625], [2.056, 1.378, 8.938], [3.081, 9.093, 12.247], [9.286, 8.241, 9.965], [0.367, 2.704, 14.892], [6.638, 7.115, 10.171], [0.547, 5.674, 13.957], [9.933, 4.421, 10.509], [2.915, 2.142, 14.799], [1.498, 8.148, 5.34], [10.365, 4.466, 8.927], [5.78, 4.215, 15.268], [6.758, 9.815, 5.709], [2.825, 8.132, 7.55], [6.466, 2.979, 9.646], [8.307, 6.558, 8.22], [2.994, 7.885, 5.943], [4.275, 8.125, 9.973], [2.8, 0.41, 10.018], [1.832, 3.386, 14.705], [8.932, 0.849, 6.759], [9.605, 8.686, 12.59], [9.318, 9.075, 5.442], [3.603, 5.219, 7.02], [0.397, 2.699, 7.012], [4.455, 2.186, 7.407], [5.073, 0.924, 6.57], [5.8, 2.446, 11.09], [0.609, 5.138, 11.334], [5.297, 2.321, 8.806], [10.45, 8.149, 7.549], [1.056, 3.74, 8.121], [2.655, 6.386, 12.33], [9.045, 8.014, 8.379], [8.076, 9.159, 7.801], [2.093, 5.747, 23.6], [2.039, 9.957, 19.723], [9.089, 5.747, 23.597], [9.028, 8.597, 18.455], [7.336, 9.832, 18.063], [3.874, 6.144, 19.545], [5.153, 10.475, 15.503], [7.333, 0.692, 19.574], [9.082, 2.937, 23.656], [2.088, 0.496, 23.606], [0.34, 1.788, 23.234], [0.344, 0.535, 21.651], [9.293, 3.574, 17.936], [9.095, 9.626, 22.137], [9.094, 0.498, 23.608], [0.339, 3.261, 21.848], [3.841, 7.036, 23.233], [8.88, 2.176, 16.464], [5.542, 9.936, 20.025], [5.59, 8.186, 23.66], [7.399, 5.861, 19.536], [5.586, 0.496, 23.593], [2.109, 8.51, 17.7], [7.348, 0.529, 21.65], [2.092, 4.374, 22.129], [9.156, 4.678, 19.95], [2.162, 4.735, 20.073], [0.6, 2.184, 17.831], [5.451, 3.562, 18.058], [5.769, 1.891, 19.208], [9.086, 4.372, 22.131], [7.327, 5.783, 21.651], [0.36, 6.162, 19.581], [3.806, 0.654, 19.528], [4.49, 4.796, 14.481], [5.584, 4.376, 22.133], [2.093, 2.939, 23.657], [7.585, 7.18, 17.898], [2.091, 8.189, 23.659], [9.072, 7.192, 19.925], [1.926, 7.202, 16.19], [5.512, 4.679, 19.952], [7.345, 8.507, 21.848], [7.359, 4.195, 18.253], [5.586, 5.744, 23.611], [9.12, 9.895, 20.054], [3.829, 0.527, 21.645], [0.515, 4.734, 18.18], [5.592, 9.618, 22.13], [5.583, 2.937, 23.657], [2.153, 7.249, 19.488], [3.842, 8.503, 21.84], [7.424, 9.153, 13.816], [3.836, 1.787, 23.227], [2.089, 3.465, 18.479], [3.838, 3.251, 21.832], [5.658, 7.195, 19.561], [7.34, 7.036, 23.235], [0.344, 8.507, 21.838], [0.345, 5.784, 21.646], [7.333, 3.257, 21.838], [0.326, 0.826, 19.486], [0.344, 7.04, 23.229], [2.092, 9.625, 22.131], [3.845, 5.78, 21.649], [5.716, 8.498, 17.97], [3.639, 2.114, 17.925], [7.69, 1.255, 12.147], [7.336, 1.79, 23.229], [9.096, 8.187, 23.66], [2.072, 1.988, 19.889], [9.212, 4.99, 16.396], [0.119, 6.353, 15.73], [3.682, 0.936, 16.231], [0.191, 7.575, 17.961], [5.016, 0.74, 12.88], [7.62, 6.302, 16.039], [5.728, 5.313, 16.556], [3.398, 1.935, 12.868], [3.613, 6.014, 15.929], [1.966, 10.361, 16.401], [5.59, 8.974, 14.378], [8.981, 3.607, 14.994], [6.02, 7.949, 16.009], [10.448, 0.904, 16.092], [3.858, 7.621, 14.355], [5.449, 2.835, 16.124], [9.704, 10.084, 14.863], [10.304, 10.181, 17.828], [8.973, 1.894, 19.354], [4.045, 9.9, 17.911], [3.706, 4.758, 18.016]]}, "structure_after_r2SCAN": {"cell_angstrom": [10.5, 10.5, 29.0], "elements": "Si Si O O O Si O Si Si O O Si O O Si O O O O O O Si O O Si Si Si Si O O O Si O O O O Si O Si O O O O O Si O O O Si O O Si O Si O O Si O O O Si O Si O O O O O Si O Si O O O O Hf O Hf O Hf O O Hf O Hf Hf O O Hf O O O Hf O Hf O Hf O O O Hf O Hf O Hf Hf O Hf O O O O O O O O O O O O Hf O O O O Hf Hf O O Hf O O O Hf Hf Hf O Hf O O Hf O O O Mg Zr O O Mg O Mg Zr O Zr Mg O Zr O O O O O O O", "tags": "01101100010001111011011010111101100111011111110010010011101000001100010021211111222212222112121221111122111221211121212122121212122221222111221111111111111111111111", "positions_angstrom": [[5.265, 9.789, 6.395], [7.485, 5.873, 9.465], [2.24, 4.179, 13.102], [4.364, 3.748, 6.8], [8.529, 5.293, 10.573], [1.382, 5.538, 12.693], [2.082, 4.79, 7.451], [4.171, 7.804, 8.409], [0.012, 1.104, 7.122], [9.134, 8.021, 15.043], [4.382, 6.175, 8.128], [0.307, 8.926, 6.131], [2.952, 1.602, 7.605], [2.009, 1.083, 12.3], [9.973, 9.356, 11.027], [4.035, 7.905, 17.377], [5.227, 7.83, 12.285], [5.263, 8.869, 7.773], [9.734, 3.021, 11.198], [9.512, 0.357, 10.627], [6.665, 4.502, 8.921], [3.599, 7.832, 12.755], [1.798, 2.929, 9.348], [0.81, 10.486, 6.234], [8.776, 1.736, 10.91], [8.231, 9.89, 6.368], [9.003, 9.277, 14.038], [5.695, 8.331, 10.782], [2.342, 4.684, 15.888], [1.069, 9.331, 10.881], [0.596, 0.721, 8.62], [6.206, 0.93, 11.756], [7.297, 4.623, 14.346], [3.448, 6.298, 5.76], [4.139, 8.991, 5.469], [6.167, 9.923, 10.917], [2.241, 10.322, 11.387], [7.879, 2.229, 9.62], [2.056, 1.378, 8.938], [3.212, 9.289, 12.204], [9.337, 8.304, 9.956], [0.536, 3.03, 14.803], [6.645, 7.139, 10.15], [0.379, 5.786, 13.905], [9.951, 4.496, 10.503], [3.123, 2.442, 14.681], [1.498, 8.148, 5.34], [10.365, 4.466, 8.927], [5.907, 4.606, 15.102], [6.758, 9.815, 5.709], [2.825, 8.132, 7.55], [6.448, 2.997, 9.647], [8.307, 6.558, 8.22], [2.994, 7.885, 5.943], [4.278, 8.142, 9.968], [2.871, 0.442, 9.974], [2.019, 3.662, 14.654], [8.932, 0.849, 6.759], [9.655, 8.98, 12.561], [9.318, 9.075, 5.442], [3.603, 5.219, 7.02], [0.397, 2.699, 7.012], [4.455, 2.186, 7.407], [5.073, 0.924, 6.57], [5.775, 2.436, 11.096], [0.612, 5.28, 11.293], [5.297, 2.321, 8.806], [10.45, 8.149, 7.549], [1.056, 3.74, 8.121], [2.539, 6.685, 12.411], [9.045, 8.014, 8.379], [8.076, 9.159, 7.801], [2.161, 6.545, 23.525], [2.083, 10.703, 19.797], [9.156, 6.545, 23.522], [9.099, 9.26, 18.387], [7.374, 10.442, 17.984], [3.982, 6.832, 19.427], [5.262, 10.637, 15.731], [7.375, 1.339, 19.492], [9.15, 3.735, 23.581], [2.155, 1.294, 23.531], [0.408, 2.586, 23.159], [0.411, 1.333, 21.576], [9.355, 4.191, 17.84], [9.163, 10.424, 22.062], [9.161, 1.296, 23.533], [0.407, 4.059, 21.773], [3.908, 7.834, 23.158], [8.937, 2.78, 16.34], [5.614, 10.744, 20.017], [5.658, 8.984, 23.585], [7.473, 6.571, 19.452], [5.654, 1.294, 23.518], [2.189, 8.965, 17.437], [7.416, 1.327, 21.575], [2.159, 5.172, 22.054], [9.248, 5.41, 19.858], [2.228, 5.46, 19.95], [0.659, 2.805, 17.714], [5.579, 4.197, 17.944], [5.88, 2.59, 19.082], [9.154, 5.17, 22.056], [7.394, 6.581, 21.575], [0.448, 6.823, 19.472], [3.838, 1.289, 19.488], [4.563, 5.175, 14.37], [5.651, 5.174, 22.058], [2.161, 3.737, 23.582], [7.701, 7.807, 17.786], [2.158, 8.987, 23.584], [9.161, 7.901, 19.854], [1.953, 7.506, 16.051], [5.592, 5.419, 19.86], [7.413, 9.305, 21.773], [7.448, 4.879, 18.203], [5.654, 6.542, 23.536], [9.178, 10.606, 19.972], [3.896, 1.325, 21.57], [0.569, 5.379, 18.057], [5.659, 10.416, 22.054], [5.651, 3.735, 23.582], [2.27, 7.939, 19.291], [3.91, 9.301, 21.765], [7.436, 9.537, 13.661], [3.903, 2.585, 23.151], [2.153, 4.106, 18.342], [3.906, 4.049, 21.757], [5.71, 7.932, 19.329], [7.408, 7.834, 23.16], [0.411, 9.305, 21.763], [0.413, 6.582, 21.57], [7.401, 4.055, 21.763], [0.396, 1.516, 19.416], [0.411, 7.838, 23.153], [2.16, 10.423, 22.056], [3.913, 6.578, 21.574], [5.804, 9.107, 17.596], [3.664, 2.646, 17.824], [7.748, 1.332, 12.108], [7.404, 2.588, 23.154], [9.164, 8.985, 23.585], [2.105, 2.728, 19.802], [9.221, 5.528, 16.258], [0.132, 6.803, 15.598], [3.805, 1.338, 16.256], [0.251, 8.206, 17.834], [5.155, 0.773, 12.965], [7.698, 6.862, 15.976], [5.878, 5.758, 16.351], [3.548, 2.063, 12.8], [3.702, 6.366, 15.848], [2.075, 10.778, 16.288], [5.612, 9.376, 14.244], [9.166, 4.21, 14.79], [6.239, 8.301, 15.783], [10.388, 1.445, 16.025], [3.921, 7.961, 14.343], [5.567, 3.29, 16.072], [9.647, 10.594, 14.765], [10.365, 10.827, 17.767], [9.021, 2.576, 19.24], [4.06, 10.426, 17.961], [3.82, 5.37, 17.908]]}, "run_times": ["melt and quench of 2 cells with the learned potential PET-MAD, 64 runs (164 atoms): 2,145 to 4,724 s each on 4 vCPUs (AMD EPYC, Intel Xeon).", "r²SCAN relaxation, 127 runs (164 atoms): 98 to 1,416 s each on 16 vCPUs (AMD EPYC, Intel Xeon).", "HSE06 single point, 4 runs (164 atoms): 370 to 740 s each on 16 vCPUs (AMD EPYC, Intel Xeon)."]}